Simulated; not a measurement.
{"property": "capture of carriers at a defect's level", "host": "wurtzite ZnO", "formula": "ZnO", "space_group": "P6_3mc", "defect": "Mg on a site of Zn next to Na on a site of Zn", "symbol": "Mg_Zn–Na_Zn", "level": "(0/-1)", "series": ["Capture at the levels of Mg_Zn–Na_Zn in wurtzite ZnO", "Capture at the (0/-1) level of Mg_Zn in wurtzite ZnO, alone and with a neighbouring defect", "Capture at the (0/-1) level of Na_Zn in wurtzite ZnO, alone and with a neighbouring defect"], "method": "Every value is calculated by DFT, and not measured, in our plane-wave PAW DFT code. Each is under its method's name: the screened hybrid HSE06; DD-r²SCAN, which is r²SCAN with a share of 1/ε∞ = 0.229 of unscreened exact exchange; the middle-range hybrid HISS; or plain r²SCAN, whose gap is too narrow. The cell has 140 sites, on r²SCAN's lattice, with one mean-value k-point and smooth cutoffs centred on 510 eV (HSE06 and HISS) and 540 eV (DD-r²SCAN and r²SCAN). Each charge's start came from a search of many sites, shapes and spins in r²SCAN and HSE06, on an earlier build. HSE06 relaxed those starts. To find two states that a downhill path joins, one charge's structure is then given the other charge and relaxed. Each method relaxed both states at those spins, and followed each along the line through the minima, with closed shells kept unpolarised. Lower electronic states were searched for at both minima's structures, and not at the other points. The points take a looser SCF tolerance than the default, which moved a test's energy by under 0.2 meV. Where the carrier leaves its orbital on the defect, the difference of the two curves is extended as a straight line. Levels have Kumagai and Oba's correction (Phys. Rev. B 89, 195205), and count from that method's own band edges. The ions beyond the cell are added, as a second vibration that a point charge displaces, to the relaxation energies, Huang–Rhys factors, light, barriers and cross-sections. Cross-sections follow Alkauskas, Yan and Van de Walle (Phys. Rev. B 90, 075202), on each method's anharmonic curves. All take HSE06's electron–phonon coupling with the bands within 26 meV of the edge, uncorrected for the cell's charge, and a point charge's Sommerfeld factor at HSE06's harmonic mean mass. That analysis is by our own code. There is no spin–orbit coupling, dispersion term, vibrational entropy or narrowing of the gap by vibrations.", "lab_check": {"result": "This kind missed most of the marks that were set before it was compared with measurements. Only its levels passed. The figures are HSE06's, mostly for Si, Ge and GaN, and no gate oxide or silicon nitride was checked.", "levels": "Passed in HSE06 and DD-r²SCAN, and missed in the other two. 55 of 57 were found, and missed by 0.13 eV on average (10% of the gap), and by up to 0.67. DD-r²SCAN's missed by 0.13, HISS's by 0.18 and r²SCAN's by 0.28. Differences within a host missed by 0.14 eV, which is 90% of their mean size, though those over 0.2 eV had the right sign in 93% of pairs. The only three in oxides (Ga₂O₃ and ZnO) were all about 0.4 eV too shallow (34 to 71% of their depth). HSE06's gaps of GaN and AlN are 8% too narrow, and the other hybrids' 5 to 16% too wide. Oxides' gaps may be further off.", "relaxation_energies": "Missed. 20 were too large by 0.17 eV on average (53% of the measured mean), as an offset and not a factor, and the other hybrids' were larger still. In GaN about 0.07 eV of that comes from how the measured ones are defined. Changes within a host were good to 28%, and those over 0.1 eV had the right sign in 96% of pairs. Ten phonon energies were 37% too low, largely as they leave out the ions beyond the cell.", "light": "Missed. All 16 energies were too low, by 0.45 eV on average (17%; DD-r²SCAN's missed by 12% and HISS's by 11%) and by up to 1.3 in ZnO, though changes over 0.2 eV within a host all had the right sign. Ten widths in GaN were within 11% on average, but their order was unreliable.", "cross_sections": "Missed badly. 30 of 44 got a value. The 16 that release under three times their relaxation energy were off by a median factor of 10, and by up to 10⁵. The other 14 were off by a median factor of about 6,000, and by up to 10¹⁰ or more, nearly all too low, as were all 7 at attractive centres.", "barriers": "Missed. The cross-sections' own had a value for only 11, which missed by 0.02 eV on average, or as much as their size. Of the 16 classical barriers on the curves, 8 were under 0.1 eV, and the rest were 0.12 to 2.3 eV. So a high barrier or a small cross-section here doesn't show that the real capture is slow."}, "known_error": "A random sample, of 69 levels of 25 defects, was repeated in HSE06 in a cell about twice as large, at one k-point. In gaps over 2 eV the levels moved by 0.3% of the gap on average, the relaxation energies by 1.5% of their mean and the barriers by 5% of theirs. In narrower gaps those were 1.3%, 7% and 27%, the last mostly in a few cases. Cross-sections typically moved under twofold, but at worst by over 10⁵ (in Ge). By the later, fuller set of those repeats, about one in nine distances between the minima, and one in seven Huang–Rhys factors, moved by 10% or more. Searching 26 crossings in all coordinates changed their barriers by about 20% of their mean, and lowered 5 by over 0.1 eV. In a small cell, VASP's HSE06 repeated 172 sums of the two relaxation energies to 0.3% of their mean in the wider gaps, and to 0.5% in the narrower. In one more it ended in another electronic state, and was 55% higher. A barrier that rests on an extended curve is rough. Searching 61 defects again, with three times the random moves, found a lower state at 7 of their 183 stable charges (4%).", "definitions": "Q is the mass-weighted distance along the straight line from the higher charge's minimum (x = 0) to the lower's (x = 1). A charge's relaxation energy is its energy at the other's structure above its own minimum. Its phonon energy is from the cell's curvature along Q about that minimum, and its Huang–Rhys factor counts the phonons in its relaxation. A barrier on the curves is the least classical energy at which the two states meet, with the carrier at its band's edge. Tunnelling or a crossing off the line can make a real activation energy far lower, and a repulsive centre's field adds to it. Marcus's is (released − λ)²/4λ, for the mean relaxation energy λ, where the two are within twofold. A capture is inverted if it releases more than the final charge's relaxation energy. Light's energies are vertical ones, between the level and that band's edge. They're given where they lie in the gap and both charges keep the carrier on the defect, and don't show that it glows. A width is at half height, for a Gaussian. It takes one vibration along the line for all those in the cell, and so is narrower than they would give wherever soft and stiff ones both take part. A cross-section is for direct capture by many phonons alone, into one final structure, and is the coefficient over √(3kT/m), with the density-of-states mass. It leaves out capture through excited or hydrogen-like states, other vibrations, Auger capture and light, so a real one can be far larger. The carrier is taken to be in its band, though many oxides trap holes by themselves. A host's atom between the sites, with an empty site beside it, has sometimes just swung aside by about 1 Å, with its bonds whole. A small v is a vacancy.", "band_gap_eV": {"HSE06": 2.54, "DD-r²SCAN": 3.35, "HISS": 3.46, "r²SCAN": 1.26}, "level_above_valence_band_eV": {"HSE06": 0.09, "DD-r²SCAN": 0.58, "HISS": 0.57}, "distance_between_the_minima_u½Å": {"HSE06": 2.13, "DD-r²SCAN": 2.62, "HISS": 2.8}, "longest_move_of_an_atom_Å": {"HSE06": 0.12, "DD-r²SCAN": 0.16, "HISS": 0.18}, "part_of_each_relaxation_energy_from_ions_beyond_the_cell_eV": 0.21, "states": [{"charge": 0, "net_spin_μB": 1, "structure_in_HSE06": "One Mg lies on a 4-fold site of Zn, with 4 O at 1.93 to 1.97 Å. One Na lies on a 4-fold site of Zn, with 4 O at 2.15 to 2.32 Å. Those two atoms are 3.19 Å apart.", "relaxation_is_a_rough_one_from_an_extended_curve_in": "HSE06, DD-r²SCAN and HISS", "relaxation_energy_eV": {"HSE06": 0.55, "DD-r²SCAN": 0.77, "HISS": 0.9}, "phonon_energy_meV": {"HSE06": 20, "DD-r²SCAN": 25, "HISS": 27}, "Huang_Rhys_factor": {"HSE06": 20.0, "DD-r²SCAN": 25.0, "HISS": 29.0}}, {"charge": -1, "net_spin_μB": 0, "structure_in_HSE06": "One Mg lies on a 4-fold site of Zn, with 4 O at 1.92 to 1.97 Å. One Na lies on a 4-fold site of Zn, with 4 O at 2.18 to 2.20 Å. Those two atoms are 3.24 Å apart.", "relaxation_energy_eV": {"HSE06": 0.75, "DD-r²SCAN": 0.99, "HISS": 1.13}, "phonon_energy_meV": {"HSE06": 33, "DD-r²SCAN": 33, "HISS": 34}, "Huang_Rhys_factor": {"HSE06": 19.0, "DD-r²SCAN": 27.0, "HISS": 30.0}}], "electron_capture": {"reaction": "Mg_Zn–Na_Zn(0) + e⁻ → Mg_Zn–Na_Zn(-1)", "centre": "neutral", "energy_released_eV": {"HSE06": 2.45, "DD-r²SCAN": 2.77, "HISS": 2.89}, "Marcus's_barrier_eV": {"HSE06": 1.25, "DD-r²SCAN": 1.01, "HISS": 0.87}, "emitted_light_eV": {"HSE06": 1.7, "DD-r²SCAN": 1.78, "HISS": 1.76}, "its_width_at_0_K_eV": {"HSE06": 0.47, "DD-r²SCAN": 0.48, "HISS": 0.49}, "doubts_on_the_cross_section": "In HSE06 the capture releases over three times its relaxation energy, where one vibration gives far too little, and other routes usually take over.", "direct_multiphonon_cross_section_at_300_K_cm²": {"HSE06": 9.8e-24, "DD-r²SCAN": 3.5e-24, "HISS": 9.2e-24}, "its_range_among_the_hybrids_in_decades": 0.4, "in_HSE06": {"coupling_eV_per_u½Å": 0.0059, "coupling_taken_at": "Mg_Zn–Na_Zn(0)", "Sommerfeld_factor_at_300_K": 1.0, "coefficient_at_300_K_cm³_per_s": 2.3e-16, "cross_section_cm²": {"150 K": "under 1e-24", "450 K": 3.7e-22}, "its_activation_energy_near_300_K_eV": 0.23}}, "hole_capture": {"reaction": "Mg_Zn–Na_Zn(-1) + h⁺ → Mg_Zn–Na_Zn(0)", "centre": "attractive", "energy_released_eV": {"HSE06": 0.09, "DD-r²SCAN": 0.58, "HISS": 0.57}, "barrier_rests_on_an_extended_curve_in": "HSE06, DD-r²SCAN and HISS", "barrier_on_the_curves_eV": {"DD-r²SCAN": 0.01, "HISS": 0.04}, "Marcus's_barrier_eV": {"HSE06": 0.12, "DD-r²SCAN": 0.03, "HISS": 0.05}, "absorbed_light_that_frees_the_carrier_eV": {"HSE06": 0.84, "DD-r²SCAN": 1.57, "HISS": 1.7}, "doubts_on_the_cross_section": "An attractive centre often captures much faster through its hydrogen-like states. A value over 2.5e-14 cm² passes what s-wave scattering allows at 300 K, so it only shows that the capture is very fast.", "direct_multiphonon_cross_section_at_300_K_cm²": {"HSE06": 4.2e-15, "DD-r²SCAN": 1.9e-13, "HISS": 8.5e-14}, "its_range_among_the_hybrids_in_decades": 1.7, "in_HSE06": {"coupling_eV_per_u½Å": 0.031, "coupling_taken_at": "Mg_Zn–Na_Zn(0)", "Sommerfeld_factor_at_300_K": 15.0, "coefficient_at_300_K_cm³_per_s": 3.8e-08, "cross_section_cm²": {"150 K": 1.6e-15, "450 K": 6.4e-15}, "its_activation_energy_near_300_K_eV": 0.03}}, "agreement_between_methods": {"the_level_lies": {"in the gap's lower half": "HSE06, DD-r²SCAN and HISS"}, "the_lower_barrier_on_the_curves_is": {"the hole's": "HSE06, DD-r²SCAN and HISS"}, "the_electron's_capture_is": {"inverted": "HSE06, DD-r²SCAN and HISS"}, "the_hole's_capture_is": {"not inverted": "HSE06, DD-r²SCAN and HISS"}, "range_of_λ_among_the_hybrids_as_percent_of_its_mean": 43}, "atoms_in_HSE06": {"orbital_that_takes_the_carrier": "By Löwdin's projections at x = 0.25 and one k-point, which can make like atoms differ, it has 56% on O7 (mostly p), 6% on O8 (mostly p) and 5% on O9 (mostly p), and 9% on the half of the atoms that is furthest from the defect.", "bonds_and_near_distances_that_change_most_Å_from_0_to_-1": ["O7–Na1 2.319 → 2.198", "O7–Zn3 2.027 → 1.918", "O7–Zn1 2.026 → 1.918", "Zn2–O7 2.025 → 1.918", "Zn3–O10 1.956 → 2.001", "Zn4–O11 1.963 → 2.007"], "columns": "atom | place at x = 0, in Å from the defect's middle | move to x = 1, in Å | moments at x = 0 and 1, in μB | Bader charges likewise", "nearest_atoms": ["Mg1 | 0.00 -0.94 -1.29 | 0.00 0.00 -0.01 | 0.00 0.00 | 1.73 1.73", "Na1 | 0.00 0.94 1.29 | 0.01 0.00 0.05 | 0.01 0.00 | 0.86 0.85", "O1 | 0.00 -1.11 0.63 | 0.00 -0.01 -0.03 | 0.01 0.00 | -1.44 -1.44", "O2 | 1.63 -1.85 -1.91 | 0.00 0.00 -0.01 | 0.00 0.00 | -1.40 -1.40", "O3 | -1.62 -1.85 -1.91 | 0.00 0.00 -0.01 | 0.00 0.00 | -1.40 -1.40", "O4 | 0.00 0.94 -1.87 | 0.00 0.00 -0.02 | 0.00 0.00 | -1.40 -1.40", "O5 | -1.78 1.98 0.66 | 0.00 0.00 -0.02 | 0.01 0.00 | -1.33 -1.33", "O6 | 1.78 1.98 0.67 | 0.01 0.01 -0.03 | 0.02 0.00 | -1.32 -1.33", "O7 | 0.00 0.95 3.61 | 0.00 0.00 -0.07 | 0.70 0.00 | -0.88 -1.33", "Zn1 | 0.01 -1.04 3.97 | 0.00 0.12 -0.02 | 0.02 0.00 | 1.31 1.30", "Zn2 | -1.72 1.95 3.96 | 0.11 -0.06 -0.01 | 0.02 0.00 | 1.31 1.30", "Zn3 | 1.73 1.95 3.98 | -0.10 -0.06 -0.03 | 0.01 0.00 | 1.31 1.30", "O8 | -1.61 1.88 5.92 | -0.02 0.01 0.03 | 0.06 0.00 | -1.28 -1.31", "O9 | 0.01 -0.92 5.92 | 0.00 -0.03 0.03 | 0.05 0.00 | -1.28 -1.31", "O10 | 1.63 1.89 5.94 | 0.01 0.01 0.02 | 0.03 0.00 | -1.29 -1.31", "Zn4 | 0.01 0.95 6.56 | -0.01 0.00 -0.07 | 0.00 0.00 | 1.31 1.31", "O11 | 0.00 0.95 8.52 | 0.00 0.00 -0.02 | 0.00 0.00 | -1.31 -1.31"]}, "curves_in_HSE06": {"columns": "x | Q in u½Å | the cell's energy in eV above its own minimum, of Mg_Zn–Na_Zn(0) | of Mg_Zn–Na_Zn(-1). Brackets mark a point that the curve leaves out, as one charge's electrons are changing their state there or before it, and a dash one that wasn't obtained.", "points": ["-2.84 | -6.05 | 2.587 | 6.258", "-2.08 | -4.44 | 1.394 | 4.330", "-1.38 | -2.95 | 0.601 | 2.737", "-1.15 | -2.45 | 0.409 | 2.270", "0.00 | 0.00 | 0.000 | 0.538", "0.25 | 0.53 | 0.010 | 0.309", "0.50 | 1.07 | (0.002) | 0.140", "0.75 | 1.60 | (-0.061) | 0.036", "1.00 | 2.13 | (-0.082) | 0.000", "1.50 | 3.19 | (0.074) | 0.150", "1.99 | 4.23 | (0.532) | 0.616", "2.46 | 5.25 | (1.319) | 1.417", "2.95 | 6.29 | (2.503) | 2.619"]}, "host_crystal": {"primitive_cell_Å": ["3.2354 0.0000 0.0000", "-1.6177 2.8020 0.0000", "0.0000 0.0000 5.2115"], "supercell_matrix": [[2, 4, -1], [1, -3, -1], [-4, -3, -1]], "nearest_image_Å": 12.4, "means_over_directions_in_r²SCAN": {"optical_permittivity": 4.36, "static_permittivity": 9.08, "mean_longitudinal_optical_phonon_meV": 70}, "masses_of_one_band_and_valley_in_HSE06": {"electron": {"density_of_states": 0.25, "harmonic_mean": 0.25}, "hole": {"density_of_states": 1.7, "harmonic_mean": 0.7}}}, "notes_on_the_results": {"notes_with_values_in_HSE06_unless_they_name_another_method": ["In r²SCAN a carrier spread over the cell on relaxing, so there are no values."]}, "run_times": ["HSE06 relaxation and search for lower electronic states in our DFT code, 3 runs (140 atoms): 23 to 48 s each on one H100.", "HSE06 in our DFT code: both charges' relaxations, the points of both curves, and the searches for lower electronic states (140 atoms): 221 s on one H100.", "HSE06 relaxation of the perfect supercell, and band edges in the primitive cell, in our DFT code (140 atoms): 13 s on one H200.", "HSE06 electron–phonon couplings with the band edges in our DFT code (140 atoms): 99 s on one H100.", "DD-r²SCAN in our DFT code: both charges' relaxations, the points of both curves, and the searches for lower electronic states (140 atoms): 230 s on one H100.", "DD-r²SCAN relaxation of the perfect supercell, and band edges in the primitive cell, in our DFT code (140 atoms): 17 s on one H200.", "HISS in our DFT code: both charges' relaxations, the points of both curves, and the searches for lower electronic states (140 atoms): 225 s on one H100.", "HISS relaxation of the perfect supercell, and band edges in the primitive cell, in our DFT code (140 atoms): 26 s on one H200.", "r²SCAN in our DFT code: both charges' relaxations, the points of both curves, and the searches for lower electronic states (140 atoms): 880 s on 32 vCPUs (AMD EPYC 9755).", "r²SCAN relaxation of the perfect supercell, and band edges in the primitive cell, in our DFT code (140 atoms): 12 s on 32 vCPUs (AMD EPYC)."]}